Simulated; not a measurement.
{"formula": "Li5Mn6O12", "space_group": "P1", "property": "magnetic ground state among collinear orders", "method": {"name": "r²SCAN+U (U = 1.7 eV on Mn)", "program": "dft", "known_error": "On oxides and halides with a U in our tests, it told rightly whether a magnet has a net moment or is an antiferromagnet in 158 of 184, missed measured ordered moments by 0.3 μB on average, and gave an order to 10 of 11 that really have none. Its competing phases and elements may have used any of our builds. Put on one zero, their energies agreed within 0.13 meV per atom in nine of ten, but about one magnetic run in fifty ended in another state."}, "notes": ["The moments are spins alone, and a site's is that within a sphere whose radius is about 0.4 of its atom's shortest bond.", "A label such as Mn1 counts that element's sites, in the structure's order.", "In our tests on oxides, the gap in r²SCAN with a U missed measured ones by 0.5 eV on average, and was about as often too wide as too narrow."], "caution": "Some of these results are doubtful; see the notes after them.", "structure": {"cell": {"a": 6.075, "b": 6.444, "c": 6.423, "alpha": 98, "beta": 104.01, "gamma": 111.34}, "sites": [["Li", "1a", 0, 0, 0], ["Li", "1a", 0.0126, 0.3473, 0.3407], ["Li", "1a", 0.5014, 0.3488, 0.3429], ["Li", "1a", 0.5192, 0.9973, 0.9895], ["Li", "1a", 0.9621, 0.656, 0.6681], ["Mn", "1a", 0.2581, 0.5118, 0.9997], ["Mn", "1a", 0.2659, 0.1837, 0.6692], ["Mn", "1a", 0.2706, 0.8467, 0.3364], ["Mn", "1a", 0.7628, 0.8399, 0.3438], ["Mn", "1a", 0.7617, 0.1724, 0.6725], ["Mn", "1a", 0.7578, 0.509, 0.0073], ["O", "1a", 0.0901, 0.3872, 0.6801], ["O", "1a", 0.1514, 0.7582, 0.0163], ["O", "1a", 0.1597, 0.093, 0.3532], ["O", "1a", 0.3671, 0.5959, 0.3121], ["O", "1a", 0.3742, 0.2701, 0.9855], ["O", "1a", 0.4267, 0.9714, 0.6579], ["O", "1a", 0.6564, 0.7569, 0.0299], ["O", "1a", 0.6576, 0.4144, 0.687], ["O", "1a", 0.6579, 0.0906, 0.3586], ["O", "1a", 0.8645, 0.2582, 0.9873], ["O", "1a", 0.8775, 0.5979, 0.3284], ["O", "1a", 0.8905, 0.9415, 0.6606]], "relaxed_in": "r²SCAN+U (U = 1.7 eV on Mn)", "starting_structure": "a calculated one from the Materials Project"}, "values": {"magnetic_order": "antiferromagnetic", "kind_of_order_is_decided_in_this_method": true, "net_moment_μB_per_formula_unit": 0.0, "site_moments_μB": {"Mn1": [3.26, -3.26], "Mn2": [3.3, -3.3], "Mn3": [3.29, -3.29], "Mn4": [3.27, -3.27], "Mn5": [2.59, -2.59], "Mn6": [3.29, -3.29], "O2": [0.05, -0.05], "O3": [0.05, -0.05], "O4": [0.06, -0.06], "O5": [0.06, -0.06], "O7": [0.06, -0.06], "O8": [0.05, -0.05], "O9": [0.05, -0.05], "O10": [0.03, -0.03], "O11": [0.06, -0.06], "O12": [0.07, -0.07]}, "list_of_orders": [{"order": "the ground state's order (spins opposed in all of the Mn4–Mn5 pairs at 2.80 Å, none of the Mn3–Mn4 pairs at 3.00 Å, all of the Mn1–Mn5 pairs at 3.04 Å and none of the Mn2–Mn3 pairs at 5.02 Å)", "energy_meV_per_magnetic_atom": -40}, {"order": "spins opposed in all of the Mn4–Mn5 pairs at 2.80 Å, none of the Mn3–Mn4 pairs at 3.00 Å, all of the Mn1–Mn5 pairs at 3.04 Å and all of the Mn2–Mn3 pairs at 5.02 Å", "energy_meV_per_magnetic_atom": -40}, {"order": "spins opposed in all of the Mn4–Mn5 pairs at 2.80 Å, all of the Mn3–Mn4 pairs at 3.00 Å, none of the Mn1–Mn5 pairs at 3.04 Å and all of the Mn2–Mn3 pairs at 5.02 Å", "energy_meV_per_magnetic_atom": -39}, {"order": "parallel spins", "energy_meV_per_magnetic_atom": 0}]}, "ground_state": {"method": "r²SCAN+U", "program": "dft", "energy_above_hull_meV_per_atom": 38}, "notes_on_the_results": {"notes": ["By their coarse meshes of k-points, the list's energies can be several meV off.", "Spins are opposed in all of the Mn4–Mn5 pairs at 2.79 Å and in all of the Mn1–Mn3 pairs at 2.80 Å. The spins form alternating (012) layers, 2.4 Å apart.", "This is the lowest state found from 50 collinear starts. The list's distances and energies, per Mn, are from rougher runs with fewer k-points, on the structure relaxed from parallel spins. With the two compared states relaxed and with the full k-points, this state lies 42 meV per Mn below parallel spins. The list leaves out further states, from −39 up.", "The electrons with a U may settle in several states, and this is the lowest that a search found in this cell."]}}